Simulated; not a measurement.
{"formula": "NbPd3", "space_group": "P6_3/mmc", "property": "relaxed structure and formation energy", "method": {"name": "r²SCAN", "program": "dft", "known_error": "On alloys and other crystals with few anions or none in our tests, it missed measured formation enthalpies by 0.05 eV per atom and volumes by 1.5% on average. Its competing phases and elements may have used any of our builds. Put on one zero, their energies agreed within 0.13 meV per atom in nine of ten, but about one magnetic run in fifty ended in another state."}, "notes": ["A learned potential took the relaxation's first steps, and DFT finished it. No distortion of lower symmetry was looked for, except any that an order of spins or orbitals brings, so the crystal may be unstable against one.", "The hull is built from a list of measured and predicted phases of these elements, in the same method. Most of those were relaxed by a learned potential and then loosely by DFT, which in a few left the potential's cell as it was.", "In our tests the cohesive energies of 22 transition metals missed by 0.4 eV per atom on average, and a compound carries its elements' errors in proportion.", "The states at the Fermi level are averaged over about 0.1 eV.", "The formation energy is relative to bcc Nb and fcc Pd (ferromagnetic in r²SCAN, unlike the real metal; the moments lower that metal by about 10 meV per Pd atom)."], "structure": {"cell": {"a": 5.511, "c": 4.653}, "sites": [["Nb", "2c", "1/3", "2/3", 0.25], ["Pd", "6h", 0.832, 0.664, 0.25]], "relaxed_in": "r²SCAN", "before_relaxation": {"source": "a calculated one from the Alexandria database", "space_group": "P6_3/mmc", "cell": {"a": 5.571, "c": 4.685}, "sites": [["Nb", "2c", "1/3", "2/3", 0.25], ["Pd", "6h", 0.8318, 0.6636, 0.25]]}}, "values": {"formation_energy_eV_per_atom": -0.412, "energy_above_hull_meV_per_atom": 30, "cohesive_energy_eV_per_atom": 5.1, "band_gap_eV": 0.0, "states_at_fermi_level_per_eV_per_atom": 0.56, "unenhanced_sommerfeld_coefficient_mJ_per_K2_per_mol_of_atoms": 1.32, "density_g_per_cm3": 11.18, "volume_Å3_per_atom": 15.3, "magnetic_order": "none", "dimensions_of_bonding": 3, "is_polar": false, "nearest_neighbours_Å": {"Pd–Pd": 2.73, "Nb–Pd": 2.76}, "neighbours": {"Nb": "12 Pd (6 at 2.76 and 6 at 2.81 Å) [anticuboctahedron]", "Pd": "8 Pd (2 at 2.73, 2 at 2.78 and 4 at 2.83 Å) and 4 Nb (2 at 2.76 and 2 at 2.81 Å) [anticuboctahedron]"}, "shortest_distances_of_other_pairs_Å": {"Nb–Nb": 3.94}, "lowest_mixture_of_other_formulas": [{"formula": "NbPd5", "space_group": "Cmmm", "share_of_atoms": 0.5, "formation_energy_eV_per_atom": -0.357, "structure_is_from": "Alexandria"}, {"formula": "NbPd2", "space_group": "Immm", "share_of_atoms": 0.5, "formation_energy_eV_per_atom": -0.436, "structure_is_from": "the Materials Project"}], "energy_above_that_mixture_meV_per_atom": -15}, "measured": ["Measured on NbPd3 (I4/mmm): volume 15.01 Å³/atom (diffraction)."], "notes_on_the_results": {"notes": ["The crystal lies 30 meV per atom above another structure of this formula, one from the Materials Project in space group Pmmn. That structure has a formation energy of −0.442 eV per atom and 15.3 Å³ per atom, and is listed with 24 atoms in its primitive cell. On its own mesh of k-points, that structure's gap is zero in r²SCAN.", "No lower state came from starting with parallel or opposed spins."]}, "run_times": {"relaxation_and_ground_state": ["The learned potential PET-MAD, first guess at the structure, which DFT may not use (8 atoms): 8 s on 4 vCPUs (AMD EPYC).", "r²SCAN single point, 8 runs (8 atoms): from 8 s (392 k-points, light settings) to 22 s (392 k-points, spin-polarised, light settings) on 4 vCPUs (Intel Xeon), summing to 1.7 min.", "r²SCAN single point, 4 runs (16 atoms, spin-polarised, light settings): from 21 s (192 k-points) to 29 s (196 k-points) on 16 vCPUs (Intel Xeon), summing to 98 s.", "r²SCAN relaxation (8 atoms, 392 k-points, 5 steps): 21 s on 4 vCPUs (Intel Xeon).", "r²SCAN single point with band energies (8 atoms, 441 k-points, bands at 152 k-points): 26 s on 4 vCPUs (Intel Xeon).", "Together these used 37 vCPU-minutes."]}}